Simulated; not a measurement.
{"formula": "K3Ta(O2)4", "space_group": "I-42m", "property": "orbital make-up of the electronic states", "method": {"name": "r²SCAN, with Löwdin's projections of the states", "program": "our DFT code", "known_error": "In our tests on 61 crystals, our DFT code and VASP agreed within 0.05 eV on a centre and 1 point on a share nine times in ten, but another choice of orbitals often changes a share by 10 to 60% of itself, and typically moves a centre by 0.1 eV, or by 0.3 for an early metal's d and 0.7 for a metal's p."}, "notes": ["Our DFT code projects the states on free atoms' orbitals, made orthogonal by Löwdin's method, and our own script averages over energy, so counts and shares are approximate.", "A shell's centre is the mean energy of the middle 80% of its filled states, over all its element's atoms, and its marks are the means around their 10% and 90% points. Its count includes its share of the bonds, so a formally empty shell has one too.", "What a shell has below the lowest energy that is counted, as in the 2s bands of N, O and F, is left out, so its count can be short.", "Energies are from the valence-band top, and states are counted down to −12 eV, or −17 for K 3p. A shell may have gaps between its marks, so its centre is a mean and needn't be a level. Weight in a distant band can pull a mark far out, and the centre too.", "The shares of the highest filled and the lowest empty state are means over any states that are degenerate with them. Those within 0.3 eV can differ, since a flatter band nearby can outweigh that state.", "The rest of the states lies in shells that aren't named, such as most elements' outer s, or in no orbital, as between the atoms. Most metals' empty p shells aren't projected on, so their neighbours' counts and shares take in part of that weight.", "These states are calculated without spin–orbit coupling, which would split Ta 5d.", "The remaining notes are on the crystal's structure and ground state.", "In a wide-gap oxide of Ti, V, Nb, Ta, Mo or W, the gap in r²SCAN is typically 0 to 15% below the measured edge of absorption, by our tests."], "values": {"filled_shells": {"K 3p": {"electrons_per_atom": 6.0, "centre_eV": -12.11, "lower_mark_eV": -12.3, "upper_mark_eV": -11.9}, "Ta 5d": {"electrons_per_atom": 2.2, "centre_eV": -3.77, "lower_mark_eV": -5.6, "upper_mark_eV": -1.5}, "O 2p": {"electrons_per_atom": 4.5, "centre_eV": -3.31, "lower_mark_eV": -5.7, "upper_mark_eV": -0.3}}, "shares_within_0.3_eV_of_the_valence_band_top_percent": {"O 2p": 98, "the rest": 2}, "shares_within_0.3_eV_of_the_conduction_band_bottom_percent": {"O 2p": 67, "Ta 5d": 7, "the rest": 26}, "shares_of_the_highest_filled_state_percent": {"O 2p": 99, "Ta 5d": 1, "the rest": 1}, "shares_of_the_lowest_empty_state_percent": {"O 2p": 67, "the rest": 33}}, "structure": {"cell": {"a": 6.811, "c": 7.763}, "sites": [["K", "2a", 0, 0, 0], ["K", "4d", 0, 0.5, 0.25], ["Ta", "2b", 0, 0, 0.5], ["O", "8i", 0.1399, 0.1399, 0.3095], ["O", "8i", 0.2127, 0.2127, 0.4796]], "relaxed_in": "r²SCAN", "starting_structure": "a calculated one from the Materials Project"}, "ground_state": {"method": "r²SCAN", "program": "our DFT code", "energy_above_hull_meV_per_atom": 122, "magnetic_order": "none"}, "notes_on_the_results": {"notes": ["The highest energy at which K 3p holds most of the states is −11.85 eV, and the next band begins 5.60 eV above that."]}, "run_times": {"this_property": ["Our DFT code, r²SCAN single point with density of states (12 atoms, 5×5×5 k-mesh, 12×12×12 k-mesh for the density of states): 20 s on 16 vCPUs (AMD EPYC)."]}}